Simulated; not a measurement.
{"formula": "Ba5Gd8Co4O21", "space_group": "I4/m", "property": "band gap", "method": {"name": "HSE06, without phonons or spin–orbit coupling", "program": "dft", "known_error": "In our tests on 44 magnetic insulators of 3d metals, HSE06 missed the measured gap, mostly an edge of absorption, by 0.7 eV on average, and was usually too wide."}, "notes": ["Whether the gap is direct is judged in the zone of the magnetic cell, which is twice as large as the crystal's primitive cell and folds its bands.", "Excitations within a partly filled d shell can absorb light far below this gap.", "HSE06 with spin–orbit coupling isn't set up here for magnets.", "The remaining notes are on the crystal's structure and ground state.", "r²SCAN+U can choose the wrong magnetic order, or give one to a crystal that really has none."], "structure": {"cell": {"a": 13.887, "c": 5.772}, "sites": [["Ba", "2a", 0, 0, 0], ["Ba", "8h", 0.138, 0.4647, 0], ["Gd", "8h", 0.1663, 0.7515, 0], ["Gd", "8h", 0.3565, 0.589, 0], ["Co", "8h", 0.0412, 0.25, 0], ["O", "2b", 0, 0, 0.5], ["O", "8h", 0.036, 0.6278, 0], ["O", "16i", 0.0467, 0.8207, 0.2478], ["O", "16i", 0.1464, 0.2597, 0.2436]], "relaxed_in": "r²SCAN+U (U = 2.3 eV on Co)", "starting_structure": "a measured one from the Crystallography Open Database"}, "values": {"band_gap_eV": 3.64, "gap_type": "indirect", "least_direct_gap_eV": 3.74, "band_gap_with_spin_orbit_eV": null, "sizes_of_the_largest_moments_within_atomic_spheres_μB": {"Gd": 6.88, "Co": 2.52}}, "ground_state": {"method": "r²SCAN+U", "program": "dft", "energy_above_hull_meV_per_atom": 0, "band_gap_eV": 2.71, "magnetic_order": "antiferromagnetic"}, "run_times": {"this_property": ["HSE06 single point with band energies (76 atoms, 4 k-points, bands at 1 k-point, spin-polarised): 5.0 min on 32 vCPUs (Intel Xeon)."]}}